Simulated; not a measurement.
{"formula": "Ca2MgMn2O8·2H2O", "space_group": "P-1", "property": "effective masses", "method": {"name": "r²SCAN+U without spin–orbit coupling or phonons, as the bare bands' conductivity masses, averaged over each edge's carriers at 300 K", "program": "The DFT code and BoltzTraP2 26.3.1"}, "notes": ["A carrier's mass is the harmonic mean over directions.", "The distance to the next band is the least at one k-point, among the states within 0.1 eV of the edge.", "The moments are held in their order, which a real crystal may have lost at 300 K. Another order, even of nearly the same energy, can halve or double a heavy mass.", "These masses can depend strongly on the U, and with the same U two codes differed by a quarter in one of our tests. Real carriers in such a crystal may hop as small polarons, which are left out.", "Coordinates of k are in the reciprocal axes of the conventional cell.", "The remaining notes are on the crystal's structure and ground state.", "In our tests on oxides, the gap in r²SCAN with a U missed measured ones by 0.5 eV on average, and was about as often too wide as too narrow.", "r²SCAN+U can choose the wrong magnetic order, or give one to a crystal that really has none."], "caution": "Some of these results are doubtful; see the notes after them.", "structure": {"cell": {"a": 5.559, "b": 5.811, "c": 6.965, "alpha": 108.03, "beta": 97.69, "gamma": 108.49}, "sites": [["Ca", "2i", 0.3466, 0.6946, 0.2245], ["Mg", "1a", 0, 0, 0], ["Mn", "2i", 0.329, 0.6665, 0.7534], ["O", "2i", 0.0813, 0.6604, 0.8756], ["O", "2i", 0.0753, 0.9526, 0.2747], ["O", "2i", 0.284, 0.3524, 0.6159], ["O", "2i", 0.3605, 0.8452, 0.6077], ["O", "2i", 0.3949, 0.2483, 0.0546], ["H", "2i", 0.0739, 0.1615, 0.689], ["H", "2i", 0.1569, 0.1202, 0.3995]], "relaxed_in": "r²SCAN+U (U = 1.7 eV on Mn)", "starting_structure": "a calculated one from the Open Quantum Materials Database"}, "values": {"electron_mass_mₑ": 3.9, "electron_masses_by_direction_mₑ": {"at 11° from [1−10]": 2.3, "at 14° from [110]": 4.7, "at 3° from the normal to the ab plane": 8.7}, "electron_density_of_states_mass_mₑ": 3.9, "effective_density_of_conduction_states_at_300_K_per_cm3": 1.9e+20, "conduction_bottom_at": "zone-boundary point k = (0.5, −0.5, 0)", "distance_to_the_next_conduction_band_of_its_spin_eV": 0.13, "hole_mass_mₑ": 17, "hole_masses_by_direction_mₑ": {"at 20° from the normal to the bc plane": 11, "at 14° from b": 17, "at 12° from the normal to the ab plane": 41}, "hole_density_of_states_mass_mₑ": 14, "effective_density_of_valence_states_at_300_K_per_cm3": 1.3e+21, "valence_top_at": "zone-boundary point k = (0, 0.5, 0)", "distance_to_the_next_valence_band_of_its_spin_eV": 0.01}, "ground_state": {"method": "r²SCAN+U", "program": "dft", "energy_above_hull_meV_per_atom": 70, "magnetic_order": "antiferromagnetic"}, "notes_on_the_results": {"on_the_method": {"known_error": "We have no test on magnets or on bands as narrow as its electrons' and holes', whose masses depend strongly on the functional and the U, and whose real carriers often hop as small polarons."}}, "run_times": {"this_property": ["r²SCAN+U single point with band energies, 5 runs (19 atoms, 210 k-points, spin-polarised): from 59 s (bands at 32 k-points) to 2.1 min (bands at 320 k-points) on 16 vCPUs (Intel Xeon), summing to 7.0 min.", "BoltzTraP2, band interpolation and Boltzmann transport (19 atoms, 10 bands, 434 irreducible k-points): 10 s on 4 vCPUs (AMD EPYC).", "Together these used 1.9 vCPU-hours."]}}